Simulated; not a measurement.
{"step": "AlHBr* → AlBr* + H*", "face": "D0₂₃-ZrAl₃(110)", "about": "Part of a network of reactions for the thermal atomic layer deposition of ZrAl3 on itself. The slab was cut from the crystal at rev-vdW-DF2's lattice (a = 4.007, c = 17.296 Å), and is 8.6 Å thick, with its lowest 57% of atoms held and Al outermost. In rev-vdW-DF2 it had the lowest surface energy of 26 endings of 5 low-index faces that aren't polar, each in its smallest cell, at chemical potentials midway between those of the film's equilibria with its two neighbouring solids. In rev-vdW-DF2's tests of this slab with Cl, CO and an adatom, a finer k-mesh than the energies' moved an energy of adsorption by up to 0.03 eV (1.9%), a wider cell (where the site was the same) by 0.01 eV (0.7%), and more held layers by 0.05 eV (3.6%), where the percentages are of those energies' mean size. The film is taken to be this form of the crystal, though it may grow in another, or be amorphous.", "method": "Plane-wave PAW DFT in our DFT code. rev-vdW-DF2 made the structures and vibrations, from starts that learned potentials proposed, and r²SCAN+rVV10, optB88-vdW and RPBE are single points on those structures. optB88-vdW is close kin to rev-vdW-DF2, so their agreement shows little, and RPBE has no dispersion, so it binds large fragments too weakly. A star marks what is adsorbed. Each fragment is alone in its cell on a clean face, where a film that grows is crowded and rough. Energies are electronic, with no zero-point energy unless they say so. The slab is Al66Zr18, with its lowest 48 atoms held, in a cell of 1.47 nm² by 25 Å, with a dipole correction. Its k-mesh is 2×2 shifted for structures and 3×3 shifted for energies, which are extrapolated from a Gaussian smearing of 0.2 eV. Each energy had a search for lower electronic states. rev-vdW-DF2's also tested for a magnet, and the other methods have spin only where it found one. Wavenumbers are with the slab held still, so by the reduced mass the stretch of a bond to one of its atoms is too low, by up to about half where that atom is much the lighter. Reactants and products are each at their lowest found, and apart, from runs that aren't among those timed here. Atoms count as bonded within 1.22 times the sum of their covalent radii plus 0.1 Å, and hollows of different stacking aren't told apart.", "search": "The learned potential PET-MAD began 18 scans and 40 guesses with the bonds half made, and refined the lowest, which it also tried at 24 other places. Another learned potential climbed from 32 copies of the lowest tops. DFT tried 2 of the lowest paths, and a lower one may exist. Moves between sites and conformers are taken to be faster than the step. One calculator jumped between all these structures, which is the likely cause of any warning on its trajectory's energy.", "known_errors": ["Against 15 barriers of small molecules on Ru, Rh, Ir and NiAl, derived from measurements (three are those of functionals that match molecular beams, one of them RPBE), the mean absolute error was 0.41 eV (46% of the mean size) in rev-vdW-DF2, 0.50 (55%) in r²SCAN+rVV10, 0.35 (39%) in optB88-vdW and 0.16 (18%) in RPBE. On average rev-vdW-DF2 put the 7 from the gas 0.56 eV (77%) too low, the 5 splittings on the surface 0.29 eV (31%) too low and the 3 recombinations 0.28 eV (22%) too high. In rev-vdW-DF2, 29 differences between them of over 0.2 eV (0.87 on average) were 58% off, and 86% had the right sign. So rev-vdW-DF2 missed our pass mark (0.2 eV and 25%, with differences under 50% off and 85% right in sign). RPBE met it. Trends between faces are barely tested. No measured case had a halogen, a precursor or a large ligand, or was on Mo or a silicide.", "In all 26 whole reactions that were checked against tabulated enthalpies (of metal halides, carbonyls and RuO₄), all four methods put the way from the gaseous precursor to the film too far uphill, by a mean 1.6 to 1.9 eV a molecule (47% to 57% of the mean size). Their spread doesn't show this error, and how it's shared among the steps is unknown.", "A random 162 steps were searched again on PET-MAD alone, about three times as hard and from another seed. In rev-vdW-DF2 its top was over 0.1 eV lower (about 14% of a typical barrier) in 24, and that much higher in 11. Only 10 of the lower ones were converged saddles that lead to the products, and those were at most 0.5 eV lower.", "As a test of the program alone, VASP made r²SCAN+rVV10 single points on the same structures for 1099 steps of smaller fragments without spin. Its barriers differed from our DFT code's by a mean 0.004 eV (0.6% of their mean size), and by at most 0.03."], "outcome": "The top is a saddle that was converged on DFT's forces, with a negative curvature along its mode. DFT relaxations from its two sides gave the structures before and after it. Those could stop at 0.05 eV/Å, so either may be a shelf and no true minimum.", "top_above_the_reactants_eV": {"rev-vdW-DF2": 0.27, "r²SCAN+rVV10": 0.31, "optB88-vdW": 0.29, "RPBE": 0.26, "range": "0.05 eV, 18% of their mean size (0.04 eV without RPBE)"}, "reaction_energy_eV": {"rev-vdW-DF2": 0.1, "r²SCAN+rVV10": 0.04, "optB88-vdW": 0.13, "RPBE": 0.08, "range": "0.09 eV, of values near zero (0.09 eV without RPBE)", "signs": "agree"}, "rates": {"about": "By transition-state theory, at kT/h over the highest in free energy of the top and the two sides, with no tunnelling, diffusion or count of equivalent paths. Where two fragments meet, a constant is per site, and is to be multiplied by both coverages. The adsorbate's atoms vibrate harmonically on a rigid slab, with imaginary modes and those under 50 cm⁻¹ raised to that, which understates the entropy of what is loosely bound.", "°C": [200, 300, 400], "forward": {"rev-vdW-DF2_zero_point_change_to_the_top_eV": -0.06, "rev-vdW-DF2_prefactor_over_the_top_at_300_°C_per_s": "1.7e+13", "log10_rate_constant_per_s": {"rev-vdW-DF2": [10.9, 11.4, 11.7], "r²SCAN+rVV10": [10.4, 11.0, 11.4], "optB88-vdW": [10.7, 11.2, 11.6], "RPBE": [11.0, 11.4, 11.7], "range": [0.6, 0.4, 0.3], "range_without_RPBE": [0.5, 0.4, 0.3]}}, "backward": {"rev-vdW-DF2_zero_point_change_to_the_top_eV": -0.03, "rev-vdW-DF2_prefactor_over_the_top_at_300_°C_per_s": "1.3e+13", "log10_rate_constant_per_s": {"rev-vdW-DF2": [11.5, 11.9, 12.1], "r²SCAN+rVV10": [10.5, 11.0, 11.4], "optB88-vdW": [11.7, 12.0, 12.2], "RPBE": [11.4, 11.7, 12.0], "range": [1.2, 1.0, 0.8], "range_without_RPBE": [1.2, 1.0, 0.8]}}}, "in_rev-vdW-DF2": {"apart": {"AlHBr*": "Al to 3 Al and 1 Zr; H to 1 Al", "AlBr*": "Al to 5 Al", "H*": "H to 2 Al"}, "along_the_path": {"before": {"eV_against_the_top_on_the_structures_mesh": -0.27, "parting_Al1–H3_Å": 1.83, "bonded": "Al to 3 Al and 1 Zr; H to 1 Al"}, "top": {"eV_against_the_top_on_the_structures_mesh": 0.0, "parting_Al1–H3_Å": 3.21, "bonded": "Al to 4 Al and 1 Zr; H to 1 Al"}, "after": {"eV_against_the_top_on_the_structures_mesh": -0.14, "parting_Al1–H3_Å": 3.74, "bonded": "Al to 4 Al and 1 Zr; H to 2 Al"}}, "at_the_top": {"bonds_to_the_slab_Å": {"Al1–Zr(s)": [2.65], "Al1–Al(s)": [2.91, 2.92, 2.96, 3.02], "H3–Al(s)": [1.64]}, "own_bonds_Å": {"Al1–Br2": 2.27}, "bader_charge_e": -0.95, "bader_charges_e": {"Al1": 0.52, "Br2": -0.76, "H3": -0.71}, "work_function_eV": {"clean": 4.21, "with_it": 4.52}, "d_band_centre_of_the_bonded_atoms_when_clean_eV": 1.24, "largest_move_of_a_slab_atom_Å": 0.17, "wavenumbers_cm-1": "277i 18 27 92 119 157 434 453 1601", "structure_Å": "Al1 0.00 0.00 1.16; Br2 -0.42 0.09 3.39; H3 3.19 0.14 1.53; Zr(s) 0.22 -0.02 -1.48; Al(s) 2.71 -0.57 0.13; Al(s) 0.74 -2.59 0.04; Al(s) -2.45 0.54 -0.32; Al(s) -0.37 2.62 -0.30"}}, "run_times": ["a search for a fragment's poses with the learned potential PET-MAD (87 atoms): 208 s on 16 vCPUs (AMD EPYC).", "a search for a step's saddles with the learned potential PET-MAD (87 atoms): 672 s on 16 vCPUs (AMD EPYC).", "rev-vdW-DF2 search for a saddle and its ends in our DFT code, with the learned potential PET-MAD choosing the steps (87 atoms): 551 s on 16 vCPUs (Intel Xeon).", "rev-vdW-DF2 relaxation of a slab in our DFT code (84 atoms): 34 s on 16 vCPUs (Intel Xeon).", "rev-vdW-DF2 single point on a slab in our DFT code, with a search for lower electronic states, 3 runs (84 to 87 atoms): 63 to 416 s each on 16 vCPUs (AMD EPYC, Intel Xeon).", "r²SCAN+rVV10 single point on a slab in our DFT code, with a search for lower electronic states, 2 runs (84 to 87 atoms): 99 to 178 s each on 16 vCPUs (AMD EPYC, Intel Xeon).", "optB88-vdW single point on a slab in our DFT code, with a search for lower electronic states, 2 runs (84 to 87 atoms): 35 to 56 s each on 16 vCPUs (AMD EPYC).", "RPBE single point on a slab in our DFT code, with a search for lower electronic states, 2 runs (84 to 87 atoms): 31 to 139 s each on 16 vCPUs (AMD EPYC, Intel Xeon).", "searches for saddles and their ends with a learned potential, and not DFT (87 atoms): 6 s on one shared H100.", "rev-vdW-DF2 force constants of an adsorbate by finite differences in our DFT code (87 atoms): 309 s on 16 vCPUs (Intel Xeon)."]}